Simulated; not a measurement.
{"formula": "CaCu2GaF8", "space_group": "C2/m", "property": "electric field gradients and quadrupole couplings", "method": {"name": "r²SCAN+U (U = 3 eV on Cu)", "program": "dft", "known_error": "In our tests on 74 crystals, none a known magnet or with a U, 83 quadrupole couplings lay typically 10% from the measured ones, but small ones can be far off, and in four salts with nearly degenerate d orbitals Fe's Mössbauer splittings were mostly 1.6 to 3 times too large."}, "notes": ["The gradients are for atoms at rest. Vzz is the tensor's principal value of largest size. A coupling is the size of eQVzz/h, for the isotope's tabulated quadrupole moment Q (Stone, IAEA, INDC(NDS)-0833, 2021). A site's number counts its element's sites in the structure's order.", "The gradients are those of the magnetic state, whose order, uneven filling of the orbitals or slight distortion can give a site a gradient or an asymmetry that the structure's symmetry forbids. Where it makes a site's atoms differ, the largest is given. An NQR line leaves out the hyperfine field of that order, which would split it.", "The remaining notes are on the crystal's structure and ground state.", "r²SCAN+U can choose the wrong magnetic order, or give one to a crystal that really has none."], "caution": "Some of these results are doubtful; see the notes after them.", "values": {"sites": {"Ca": {"Vzz_1e21_V_per_m2": 4.93, "asymmetry": 0.43, "isotope": "43Ca", "quadrupole_coupling_size_MHz": 4.86, "highest_NQR_line_MHz": 1.02}, "Cu": {"Vzz_1e21_V_per_m2": 9.12, "asymmetry": 0.55, "Vzz_axis": "towards a neighbouring F", "isotope": "63Cu", "quadrupole_coupling_size_MHz": 48.5, "highest_NQR_line_MHz": 25.4}, "Ga": {"Vzz_1e21_V_per_m2": 1.41, "asymmetry": 0.2, "isotope": "69Ga", "quadrupole_coupling_size_MHz": 5.83, "highest_NQR_line_MHz": 2.93}, "F1": {"Vzz_1e21_V_per_m2": 11.3, "asymmetry": 0.64}, "F2": {"Vzz_1e21_V_per_m2": 6.54, "asymmetry": 0.41}, "F3": {"Vzz_1e21_V_per_m2": 9.67, "asymmetry": 0.52}}}, "structure": {"cell": {"a": 6.861, "b": 6.773, "c": 6.601, "beta": 94.68}, "sites": [["Ca", "2a", 0, 0, 0], ["Cu", "4i", 0.4838, 0, 0.743], ["Ga", "2c", 0, 0, 0.5], ["F", "4i", 0.2777, 0, 0.5145], ["F", "4i", 0.3194, 0, 0.0241], ["F", "8j", 0.0049, 0.1896, 0.7129]], "relaxed_in": "r²SCAN+U (U = 3 eV on Cu)", "starting_structure": "a calculated one from the Alexandria database"}, "ground_state": {"method": "r²SCAN+U", "program": "dft", "energy_above_hull_meV_per_atom": 87, "magnetic_order": "ferromagnetic", "kind_of_order_is_decided_in_this_method": false}, "notes_on_the_results": {"notes": ["By Löwdin's projections, Cu's d orbitals hold 9.54 electrons, and dxy + dx²−y² − (dxz + dyz)/2 − dz² is +0.40, with z along the axis of Vzz. These counts move charge from anions to cations, so they compare only between sites with like neighbours, and to about 0.03 electron. A positive imbalance makes Vzz more positive, but uneven p orbitals, which aren't counted, often outweigh it.", "At Ca, Ga, F1, F2 and F3, a coarser mesh of k-points may change the gradient by up to a quarter, or by 0.04 × 10²¹ V/m² where it is small.", "The remaining notes are on the crystal's structure and ground state.", "The lowest calculated mixture of competing phases rests on the fitted energy of Cu, with which that metal's compounds are usually off by 0.1 eV for each of its atoms, and seldom by over 0.3. Alloys and other metal-rich compounds of Cu are left out in r²SCAN+U, and one of them might lower the mixture.", "The magnetic order is undecided, since the lowest states are too close to rank with confidence.", "The electrons with a U may settle in several states, and this is the lowest that a search found in this cell.", "The ground state's Fermi level lies about 0.2 eV above a gap of about 1.7 eV, with 1 electron between them for every 12 atoms, and about 0.2 eV below a gap of about 1.6 eV, with 1 hole between them for every 12 atoms.", "The crystal comes out as a metal with its U, which suits insulators: a U favours moments, and an order of charges or orbitals that would open a gap can be missed."]}, "run_times": {"this_property": ["r²SCAN+U single point with electric field gradients, 2 runs (12 atoms, spin-polarised): 48 s (605 k-points) and 99 s (1,183 k-points) on 16 vCPUs (AMD EPYC).", "r²SCAN+U single point (12 atoms, 600 k-points, spin-polarised): 67 s on 16 vCPUs (AMD EPYC).", "Together these used 57 vCPU-minutes."]}}